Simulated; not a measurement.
{"formula": "ScMnAl", "space_group": "Amm2", "property": "magnetic ground state among collinear orders", "method": {"name": "r²SCAN", "program": "dft", "known_error": "On metals of V to Ni other than oxides and halides in our tests, it told rightly whether a magnet has a net moment or is an antiferromagnet in 82 of 96, made strong magnets' net moments 14% too large on average, and gave moments to 13 of 22 that have no magnetic order. Its competing phases and elements may have used any of our builds. Put on one zero, their energies agreed within 0.13 meV per atom in nine of ten, but about one magnetic run in fifty ended in another state."}, "notes": ["The moments are spins alone, and a site's is that within a sphere whose radius is about 0.4 of its atom's shortest bond.", "A label such as Sc1 counts that element's sites, in the structure's order.", "The polarisation is averaged over about 0.1 eV.", "Moments that are too large can reverse the polarisation's sign, as they do in iron.", "In our tests r²SCAN made most magnetic metals' net moments too large, a few by over half. A weak moment can be several times too large, and even a large one may not be real.", "r²SCAN's large moments on Mn made several metals' volumes over 5% too large in our tests."], "caution": "Some of these results are doubtful; see the notes after them.", "values": {"magnetic_order": "ferrimagnetic", "kind_of_order_is_decided_in_this_method": false, "net_moment_μB_per_formula_unit": 1.43, "magnetisation_T": 0.32, "site_moments_μB": {"Sc1": -0.19, "Sc2": -0.24, "Mn1": -3.34, "Mn2": 3.46, "Mn3": 3.39, "Al2": -0.04}, "spin_polarisation_at_fermi_level_percent": 1, "list_of_orders": [{"order": "the ground state's order (spins opposed in none of the Mn3–Mn3 pairs at 2.58 Å, all of the Mn1–Mn3 pairs at 2.61 Å, none of the Mn2–Mn3 pairs at 4.58 Å and all of the Mn1–Mn2 pairs at 5.28 Å)", "energy_meV_per_magnetic_atom": -70}, {"order": "spins opposed in none of the Mn3–Mn3 pairs at 2.58 Å, all of the Mn1–Mn3 pairs at 2.61 Å, all of the Mn2–Mn3 pairs at 4.58 Å and none of the Mn1–Mn2 pairs at 5.28 Å", "energy_meV_per_magnetic_atom": -66}, {"order": "spins opposed in none of the Mn3–Mn3 pairs at 2.58 Å, all of the Mn1–Mn3 pairs at 2.61 Å, half of the Mn2–Mn3 pairs at 4.58 Å and half of the Mn1–Mn2 pairs at 5.28 Å", "energy_meV_per_magnetic_atom": -57}, {"order": "spins opposed in all of the Mn3–Mn3 pairs at 2.58 Å, half of the Mn1–Mn3 pairs at 2.61 Å, half of the Mn2–Mn3 pairs at 4.58 Å and all of the Mn1–Mn2 pairs at 5.28 Å", "energy_meV_per_magnetic_atom": -52}, {"order": "parallel spins on Mn1, Mn2 and Mn3 with Sc1 opposed", "energy_meV_per_magnetic_atom": 0}]}, "structure": {"cell": {"a": 8.582, "b": 5.382, "c": 9.067}, "sites": [["Sc", "4c", 0.1779, 0, 0], ["Sc", "4c", 0.3097, 0, 0.3319], ["Mn", "2a", 0, 0, 0.5013], ["Mn", "2b", 0.5, 0, 0.832], ["Mn", "4d", 0, 0.2427, 0.2583], ["Al", "4c", 0.2442, 0, 0.67], ["Al", "4e", 0.5, 0.2429, 0.0779]], "relaxed_in": "r²SCAN", "starting_structure": "a calculated one from the Alexandria database"}, "ground_state": {"method": "r²SCAN", "program": "dft", "energy_above_hull_meV_per_atom": 23}, "notes_on_the_results": {"notes": ["By their coarse meshes of k-points, the list's energies can be several meV off.", "The crystal lies 23 meV per atom above another structure of this formula, one from our own calculations in space group P4_122.", "The magnetic order is undecided, since the lowest states are too close to rank with confidence. One of them has opposed spins and no net moment, and the values are for another. Spins are opposed in all of the Mn1–Mn3 pairs at 2.56 Å and in none of the Mn3–Mn3 pairs at 2.61 Å.", "This is the lowest state found from 17 collinear starts. The list's distances and energies, per Mn, are from rougher runs with fewer k-points, on the structure relaxed from parallel spins. With the two compared states relaxed and with the full k-points, this state lies 85 meV per Mn below the state whose large Mn spins are parallel. The list leaves out further states, from −50 up."]}}